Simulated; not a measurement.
{"property": "adsorption energy beyond DFT", "adsorbate": "Cl", "adsorbate_name": "chlorine atom", "adsorbate_formula": "Cl", "surface": "TiN(111), with a full layer of O in the places of the next N", "series": ["Adsorption of single atoms on TiN(111), with a full layer of O in the places of the next N, changing the element", "Adsorption of Cl on TiN(111), changing how the surface is ended"], "definition": "The energy of the slab with one adsorbate, less those of the relaxed clean slab and the free adsorbate, so that a negative one means binding. It has no zero-point, thermal or spin–orbit term.", "slab": "The slab was cut from the bulk crystal, with 7 atomic layers, of which 4 are Ti. The lowest 3 are held at the bulk's places. A held layer of O covers its back. Its cell has 48 Ti, 36 N and 24 O, and one adsorbate on one side, which is 1.08 per nm².", "structures": "A value beyond DFT is from single points on r²SCAN+rVV10's lattice and structures, and not at its own minimum. The structure with the adsorbate is the lowest found in which it stays whole, from poses that learned potentials proposed. It is bonded to 1 Ti of the surface. Within the slab 3 Ti–N bonds opened.", "methods": {"RPA": "Exact exchange and the RPA's correlation on PBEsol's orbitals, with PAW, cutoffs of 570 eV for the orbitals and 200 eV for the response, and the DFT code's own corrections for that cutoff and for the mesh. It takes the whole slab, without spin, in a cell 26 Å high, with a shifted 2×2 mesh, and the free adsorbate in a box, spin-polarised, with 1 unpaired electron. The slab has Fermi–Dirac smearing of 0.1 eV.", "the functionals": "Plane-wave PAW DFT, with a dipole correction and Gaussian smearing of 0.2 eV, extrapolated to none. r²SCAN+rVV10 relaxed the slabs at a cutoff of 570 eV with a shifted 2×2 mesh, and their energies are single points with a shifted 3×3 mesh. rev-vdW-DF2, vdW-DF2 and RPBE each relaxed the lowest structure and its references again, with no search of its own (so a looser form may be lower in it) and with the slab scaled to its own lattice, at 510 eV (570 for vdW-DF2). The free adsorbate is in a box, at Γ with 0.01 eV of smearing. The DFT code's cutoffs are the middle of a smooth edge, and its single points have its search for lower electronic states. The slab's runs have no spin, and that with the adsorbate was tested for a magnetic state."}, "known_errors": {"beyond DFT": "This sort of face and adsorbate is unchecked against measurements. In tests of convergence alone, a finer mesh or a higher response cutoff moved the RPA by 0.01 eV (1%) on average.", "the functionals": "This sort of face wasn't checked against measurements. On others r²SCAN+rVV10 mostly bound small adsorbates too strongly, with mean errors of 23% for atoms, radicals and CO on bare metals, 31% for other molecules there and 41% on bare conducting compounds. Against the RPA on its own structures, on Cu, Ru, Mo and TiN, r²SCAN+rVV10 bound molecules more strongly by 0.42 eV on average (44%, in 38 cases), and atoms and radicals by 0.45 eV (12%, in 17). rev-vdW-DF2 did so by 21% and 13%. In 70 random cases, two searches that were at least as thorough as this one differed by over 0.05 eV in five (by up to 1.2 eV, or about 50%), and in a sixth only one of them found a minimum with the molecule whole. So a lower structure is missed in a few per cent or more. In 25 cases, 1.3 to 2 times the area moved the energy by 0.02 eV on average (1%), and 0.19 at most. On ten metallic faces two more held layers moved CO's and O's energies by 0.06 eV on average (2%), and by 0.13 at most."}, "notes": ["The full, ordered layer is an idealised ending."], "adsorption_energy_eV": {"RPA": -2.85, "r²SCAN+rVV10": -3.53, "rev-vdW-DF2": -3.36, "vdW-DF2": -3.91, "RPBE": -3.37}, "agreement": "All the methods agree on the sign.", "structure": {"about": "In Å, from the slab's nearest atom, with z along the outward normal.", "cell_ang": [[10.347, 0.0, 0.0], [-5.174, 8.961, 0.0], [0.0, 0.0, 26.0]], "adsorbate": ["Cl 0.00 0.00 2.19"], "nearest_atoms_of_the_slab": ["Ti 0.00 0.00 0.00", "O -0.86 -1.49 -0.63", "O -0.86 1.49 -0.63", "O 1.72 0.00 -0.63", "O -3.45 0.00 -0.75", "O 1.72 -2.99 -0.75", "O 1.72 2.99 -0.75", "Ti -2.54 1.46 -1.76", "Ti -2.55 -1.45 -1.77", "Ti 0.02 -2.93 -1.77", "N 0.89 1.54 -2.97", "N -1.78 0.00 -2.97", "N 0.89 -1.55 -2.97"]}, "run_times": ["the RPA on PBEsol's orbitals, in the DFT code, 2 runs (108 to 109 atoms): 184 to 193 s each on one H200.", "the RPA on PBEsol's orbitals, for the free adsorbate, in the DFT code (1 atoms): 16 s on one H200."]}